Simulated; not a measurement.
{"formula": "Zr6FeCo5", "space_group": "Cmmm", "property": "electric field gradients and quadrupole couplings", "method": {"name": "r²SCAN", "program": "dft", "known_error": "In our tests on 74 crystals, none a known magnet or with a U, 83 quadrupole couplings lay typically 10% from the measured ones, but small ones can be far off, and in four salts with nearly degenerate d orbitals Fe's Mössbauer splittings were mostly 1.6 to 3 times too large."}, "notes": ["The gradients are those of the magnetic state, whose order, uneven filling of the orbitals or slight distortion can give a site a gradient or an asymmetry that the structure's symmetry forbids. An NQR line leaves out the hyperfine field of that order, which would split it.", "The remaining notes are on the crystal's structure and ground state.", "r²SCAN puts the magnetic metals Cr, Fe and Co too low in energy beside many of their compounds, so one that has been made can seem unstable, most of all where that element is among its competing phases.", "r²SCAN can give a metal moments that are too large, or that the real one lacks, and can choose the wrong order."], "caution": "Some of these results are doubtful; see the notes after them.", "values": {"sites": null}, "structure": {"cell": {"a": 4.537, "b": 13.609, "c": 6.404}, "sites": [["Zr", "4k", 0, 0, 0.2484], ["Zr", "8n", 0, 0.3344, 0.2493], ["Fe", "2b", 0.5, 0, 0], ["Co", "2c", 0.5, 0, 0.5], ["Co", "4i", 0, 0.1674, 0], ["Co", "4j", 0, 0.1665, 0.5]], "relaxed_in": "r²SCAN", "starting_structure": "a calculated one from the Alexandria database"}, "ground_state": {"method": "r²SCAN", "program": "dft", "energy_above_hull_meV_per_atom": 13, "magnetic_order": "ferromagnetic"}, "notes_on_the_results": {"notes": ["The gradients are for atoms at rest. Vzz is the tensor's principal value of largest size, in 10²¹ V/m², and η its asymmetry. C_Q is the size of eQVzz/h, for ⁵⁹Co, which has spin 7/2 and Q = +420 mb (Stone, IAEA, INDC(NDS)-0833, 2021). A site's number counts its element's sites in the structure's order. None is given as a value, since a gradient at Co didn't settle.", "At Co1, Vzz = −0.62 along c and η = 0.28, so ⁵⁹Co has C_Q = 6.28 MHz and its highest NQR line at 1.33 MHz. A coarser mesh of k-points changes it by 11%.", "At Co2, Vzz = +0.31 along c and η = 0.24, so ⁵⁹Co has C_Q = 3.15 MHz and its highest NQR line at 0.671 MHz. A coarser mesh of k-points changes it by 9%.", "The gradient at Co3 didn't settle, since its Vzz of about +0.04 changes by 0.12 on a coarser mesh of k-points.", "By Löwdin's projections, Co1's d orbitals hold 7.77 electrons, and dxy + dx²−y² − (dxz + dyz)/2 − dz² is −0.01, with z along the axis of Vzz; Co2's d orbitals hold 7.77 electrons, and dxy + dx²−y² − (dxz + dyz)/2 − dz² is +0.01, with z along the axis of Vzz. These counts move charge from anions to cations, so they compare only between sites with like neighbours, and to about 0.03 electron. A positive imbalance makes Vzz more positive, but uneven p orbitals, which aren't counted, often outweigh it.", "Vzz at other sites: Zr1 −0.80 (with η = 0.89, so of unsure sign), Zr2 −0.43, Fe −0.18. Vzz at Zr2 is unsure, since it changes much with the k-points.", "At another element's site that isn't called unsure, a coarser mesh of k-points may change the gradient by up to a quarter, or by 0.04 × 10²¹ V/m² where it is small."]}, "run_times": {"this_property": ["r²SCAN single point with electric field gradients, 2 runs (12 atoms, spin-polarised): 49 s (960 k-points) and 53 s (432 k-points) on 16 vCPUs.", "r²SCAN single point (12 atoms, 432 k-points, spin-polarised): 60 s on 16 vCPUs (Intel Xeon).", "Together these used 43 vCPU-minutes."]}}